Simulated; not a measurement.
{"material": "ScNi₂ on AlN(000-1)", "family": "contacts to nitride semiconductors", "design": {"semiconductor": "AlN", "face": "(000-1)", "contact": "ScNi2"}, "name": "ScNi₂ on AlN(000-1)", "semiconductor": "AlN", "semiconductor_face": "(000-1)", "contact": "ScNi2", "contact_structure": "relaxed from COD 1522484", "contact_space_group": "Fd-3m", "spin": "none, so any magnetic order is left out", "terminating_element": null, "segregated_element": null, "method": "Periodic cells of alternating semiconductor and contact, each with two interfaces and its own orientation of the contact, which takes the strain. The learned potential PET-MAD chose each cell's endings and arrangement. Our DFT code then relaxed all but the semiconductor's middle in r²SCAN (PAW, 480 eV). A barrier joins r²SCAN's Fermi level to the bulk's HSE06 band edges through the electrostatic potential in that middle, with spin–orbit coupling in the valence edge. It is the named face's, and the interface energy is the mean of that face's and the opposite one's. The interface energy is against the bulk semiconductor and the strained contact, whose strain energy is the learned potential's, at the chemical potentials given, which are in the middle of any range that is left free, and against the pure element for any added atoms. That with no reservoir has each cell at the potentials that favour it least, of those that the two crystals allow. A relaxation has settled once its forces are under 0.12 eV/Å and the next step promises under 0.03 eV, or once they are under 0.35 eV/Å and two steps have gained under 0.03 eV.", "check_against_measurements": {"summary": "This method failed its comparison with measurements on such contacts. Against published electron barriers of 13 contacts on GaN and AlN, it was 1.16 eV off (root mean square), though studies of n-type and p-type layers differ by more than that among themselves. Within one study, the difference between two contacts was 1.00 eV off, which is worse than the 0.42 eV of predicting none. AlGaN₂, BN, most compounds and interface energies are unchecked. That comparison came before the search was made to favour stoichiometric faces, and a rerun of most of its cases was still worse than predicting none. The calculated gaps of GaN and AlN are 3.15 and 5.61 eV, against a measured 3.43 (Liu et al., MRS Proceedings) and 6.02 (Physical Review B 82, 075208, 2010). So these values are this method's, and aren't known to be a real contact's.", "properties": {}}, "notes": ["with one cell, the barrier is that of the arrangement found, and another search could give a different one", "on this polar face the barrier is rough, as the potential's slope in the semiconductor's middle is followed in a straight line to the face", "every interface is clean and at 0 K; the search lets the outer 3 to 4 Å of each crystal mix, which for a reactive metal can take up most or all of the contact, as that may be only 11 Å thick", "the search is short and can miss the lowest arrangement, and the barriers have no image lowering or band bending", "the k-mesh is shifted to leave out the zone's centre, so states at a band's very edge aren't sampled; a negative barrier means that the Fermi level lies in the band, and its size is rough", "VASP supplied the band edges' small steps from the k-mesh to the true extrema, and the spin–orbit shift", "in choosing the cells, any more or less N than a stoichiometric face has was priced at whichever end of the semiconductor's range of chemical potentials favours it least", "the search could add or remove outer atoms, so the element that meets the contact needn't be the one that usually ends this face"], "electron_barrier_eV": 1.51, "hole_barrier_eV": 4.1, "hse06_band_gap_eV": 5.61, "interface_energy_J_per_m2": 1.65, "interface_energy_with_no_reservoir_J_per_m2": 1.65, "values_are": "means over the cells", "cells_without_a_result": 0, "barrier_standard_error_eV": 0.27, "barrier_standard_error_is": "from the 0.27 eV by which such a contact's cells usually scatter", "chemical_potentials_against_the_elements_eV": {"Al": -1.63, "N": -1.63, "Sc": -0.75, "Ni": -0.38}, "cells": [{"contact_face": "(111)", "contact_strains_percent": [-2.0, -2.0], "area_angstrom2": 58.5, "formula": "Al63N63Ni46Sc23", "electron_barrier_eV": 1.51, "hole_barrier_eV": 4.1, "interface_energy_J_per_m2": 1.65, "rough_electron_barrier_at_the_opposite_face_eV": 3.12, "k_mesh": [4, 4, 1], "largest_force_eV_per_angstrom": 0.105, "relaxation_settled": true, "thickest_mixed_layer_angstrom": 0.0, "contact_atoms": 69, "contact_atoms_over_3.6_angstrom_from_the_semiconductors": 51, "structure_from_the_learned_potential": {"lattice_angstrom": [[6.212, 5.38, 0.0], [-7.765, 2.69, 0.0], [3.067, -1.129, 38.433]], "species": ["Sc", "Sc", "Sc", "Ni", "Ni", "Ni", "Sc", "Sc", "Sc", "Ni", "Ni", "Ni", "Ni", "Ni", "Ni", "Ni", "Ni", "Ni", "Al", "Al", "Al", "Al", "Al", "Al", "Al", "N", "N", "N", "N", "N", "N", "N", "Al", "Al", "Al", "Al", "Al", "Al", "Al", "N", "N", "N", "N", "N", "N", "N", "Al", "Al", "Al", "Al", "Al", "Al", "Al", "N", "N", "N", "N", "N", "N", "N", "Al", "Al", "Al", "Al", "Al", "Al", "Al", "N", "N", "N", "N", "N", "N", "N", "Al", "Al", "Al", "Al", "Al", "Al", "Al", "N", "N", "N", "N", "N", "N", "N", "Al", "Al", "Al", "Al", "Al", "Al", "Al", "N", "N", "N", "N", "N", "N", "N", "Al", "Al", "Al", "Al", "Al", "Al", "Al", "N", "N", "N", "N", "N", "N", "N", "Al", "Al", "Al", "Al", "Al", "Al", "Al", "N", "N", "N", "N", "N", "N", "N", "Al", "Al", "Al", "Al", "Al", "Al", "Al", "N", "N", "N", "N", "N", "N", "N", "Sc", "Sc", "Sc", "Ni", "Sc", "Sc", "Ni", "Ni", "Ni", "Ni", "Ni", "Ni", "Ni", "Ni", "Ni", "Sc", "Sc", "Sc", "Ni", "Ni", "Ni", "Sc", "Sc", "Sc", "Ni", "Ni", "Ni", "Ni", "Ni", "Ni", "Ni", "Ni", "Ni", "Sc", "Sc", "Sc", "Ni", "Ni", "Ni", "Sc", "Sc", "Sc", "Ni", "Ni", "Ni", "Ni", "Ni", "Ni", "Ni", "Ni", "Ni"], "cartesian_positions_angstrom": [[1.018, 3.563, -14.929], [-3.658, 2.718, -14.926], [-2.05, 7.186, -14.929], [-6.226, 3.595, -14.613], [3.099, 5.382, -14.428], [-1.566, 4.482, -14.295], [-1.127, 1.808, -13.633], [0.538, 6.206, -13.628], [-4.099, 5.45, -13.627], [1.278, 2.234, -12.694], [-4.935, 3.157, -12.695], [-7.241, 2.696, -12.695], [2.058, 4.446, -12.447], [4.432, 4.956, -12.447], [-3.406, 1.374, -12.448], [-0.252, 3.964, -12.299], [-2.67, 3.616, -12.289], [-1.761, 5.883, -12.3], [1.542, 2.715, -10.304], [-4.632, 2.686, -10.304], [-1.57, 8.047, -10.301], [3.106, 5.38, -10.277], [-1.56, 2.699, -10.261], [-0.003, 5.366, -10.26], [-3.092, 5.382, -10.259], [-6.212, 3.586, -9.714], [3.116, 3.577, -9.68], [1.541, 6.273, -9.679], [-1.549, 0.909, -9.679], [-0.011, 3.578, -9.644], [-1.54, 6.269, -9.644], [-3.106, 3.599, -9.647], [-6.212, 3.587, -7.778], [1.551, 6.278, -7.752], [3.105, 3.584, -7.752], [-1.55, 0.897, -7.752], [-0.002, 3.584, -7.73], [-1.55, 6.276, -7.73], [-3.107, 3.589, -7.731], [3.106, 5.379, -7.186], [1.555, 2.684, -7.182], [-4.664, 2.69, -7.182], [0.004, 0.004, -7.182], [-3.107, 5.382, -7.17], [-1.556, 2.687, -7.17], [0.004, 5.379, -7.169], [-4.661, 2.69, -5.27], [-3.106, 5.382, -5.262], [-1.554, 2.688, -5.261], [0.004, 5.379, -5.261], [0.003, 0.002, -5.269], [1.555, 2.686, -5.269], [3.107, 5.379, -5.271], [-6.212, 3.586, -4.684], [3.104, 3.587, -4.686], [-3.108, 3.586, -4.686], [-1.552, 6.277, -4.686], [-1.553, 0.894, -4.686], [0.001, 3.584, -4.686], [1.555, 6.277, -4.686], [-6.212, 3.586, -2.781], [3.106, 3.586, -2.781], [-3.106, 3.586, -2.781], [-1.553, 6.276, -2.781], [-1.553, 0.897, -2.781], [0.0, 3.586, -2.781], [1.553, 6.276, -2.781], [-4.659, 2.69, -2.193], [-3.106, 5.38, -2.193], [-1.553, 2.69, -2.193], [0.0, 5.38, -2.193], [0.0, 0.0, -2.193], [1.553, 2.69, -2.193], [3.106, 5.38, -2.193], [-4.659, 2.69, -0.294], [-3.106, 5.38, -0.294], [-1.553, 2.69, -0.294], [0.0, 5.38, -0.294], [0.0, 0.0, -0.294], [1.553, 2.69, -0.294], [3.106, 5.38, -0.294], [-6.212, 3.586, 0.294], [3.106, 3.586, 0.294], [-3.106, 3.586, 0.294], [-1.553, 6.276, 0.294], [-1.553, 0.897, 0.294], [0.0, 3.586, 0.294], [1.553, 6.276, 0.294], [-6.212, 3.586, 2.193], [3.106, 3.586, 2.193], [-3.106, 3.586, 2.193], [-1.553, 6.276, 2.193], [-1.553, 0.897, 2.193], [0.0, 3.586, 2.193], [1.553, 6.276, 2.193], [-4.659, 2.69, 2.781], [-3.106, 5.38, 2.781], [-1.553, 2.69, 2.781], [0.0, 5.38, 2.781], [0.0, 0.0, 2.781], [1.553, 2.69, 2.781], [3.106, 5.38, 2.781], [-4.659, 2.693, 4.666], [-3.104, 5.382, 4.663], [-1.554, 2.688, 4.666], [0.003, 5.379, 4.666], [0.002, 0.0, 4.663], [1.554, 2.689, 4.662], [3.107, 5.379, 4.668], [-6.215, 3.589, 5.293], [3.104, 3.582, 5.29], [-3.106, 3.592, 5.286], [-1.551, 6.278, 5.287], [-1.549, 0.893, 5.29], [0.0, 3.58, 5.283], [1.554, 6.28, 5.284], [-0.009, 3.573, 7.153], [1.551, 6.28, 7.157], [-3.109, 3.604, 7.156], [-1.54, 6.273, 7.159], [-1.549, 0.889, 7.164], [3.106, 3.586, 7.163], [-6.217, 3.593, 7.165], [3.105, 5.377, 7.777], [0.009, 5.357, 7.771], [-1.573, 2.683, 7.782], [-4.663, 2.708, 7.783], [-3.096, 5.4, 7.808], [-1.541, 8.061, 7.819], [1.549, 2.692, 7.818], [3.082, 5.398, 9.633], [-1.626, 2.685, 9.643], [-4.64, 2.719, 9.638], [0.04, 5.309, 9.634], [1.529, 2.753, 9.681], [-1.553, 7.999, 9.688], [-3.053, 5.472, 9.679], [1.543, 6.3, 10.275], [-3.136, 3.687, 10.325], [-1.558, 0.863, 10.35], [-0.08, 3.523, 10.367], [3.114, 3.619, 10.395], [-1.433, 6.227, 10.387], [-6.224, 3.612, 10.465], [-0.182, 1.74, 11.89], [0.329, 7.086, 11.962], [-4.679, 4.692, 11.985], [-3.166, 2.606, 12.009], [-1.437, 4.581, 12.19], [3.51, 5.141, 12.39], [-2.728, 6.099, 13.881], [1.178, 4.721, 13.882], [-1.867, 2.02, 13.925], [-0.324, 0.19, 13.923], [-4.192, 1.564, 13.954], [-3.399, 3.818, 14.066], [0.49, 2.52, 14.098], [2.753, 3.053, 14.149], [-0.432, 6.398, 14.138], [-5.765, 3.357, 15.148], [3.56, 5.204, 15.428], [-1.111, 4.228, 15.372], [1.019, 6.042, 15.986], [-3.639, 5.171, 16.013], [-0.621, 1.544, 15.98], [1.493, 3.333, 16.552], [-3.212, 2.493, 16.538], [-1.588, 6.963, 16.551], [-5.489, 2.017, 17.993], [3.832, 3.808, 17.993], [-0.83, 2.908, 17.988], [2.278, 5.599, 18.008], [-2.374, 4.707, 18.02], [0.722, 1.117, 17.964], [-0.048, 5.151, 17.976], [-4.714, 4.26, 17.997], [-1.61, 0.668, 18.016], [1.5, 3.358, 19.507], [-3.159, 2.465, 19.487], [-1.604, 6.947, 19.503], [-5.785, 3.386, 19.986], [3.564, 5.105, 20.007], [-1.034, 4.267, 19.996], [0.981, 6.047, 20.532], [-3.676, 5.156, 20.533], [-0.567, 1.564, 20.534], [1.758, 2.01, 22.064], [-2.896, 1.109, 21.923], [-1.341, 5.597, 22.012], [-4.459, 2.914, 21.915], [4.864, 4.703, 22.021], [0.208, 3.811, 22.072], [-6.78, 2.465, 22.012], [2.541, 4.253, 22.075], [-2.116, 3.364, 21.918]]}, "structure_relaxed_in_r2scan": {"lattice_angstrom": [[6.212, 5.38, 0.0], [-7.765, 2.69, 0.0], [3.06, -1.111, 38.429]], "species": ["Sc", "Sc", "Sc", "Ni", "Ni", "Ni", "Sc", "Sc", "Sc", "Ni", "Ni", "Ni", "Ni", "Ni", "Ni", "Ni", "Ni", "Ni", "Al", "Al", "Al", "Al", "Al", "Al", "Al", "N", "N", "N", "N", "N", "N", "N", "Al", "Al", "Al", "Al", "Al", "Al", "Al", "N", "N", "N", "N", "N", "N", "N", "Al", "Al", "Al", "Al", "Al", "Al", "Al", "N", "N", "N", "N", "N", "N", "N", "Al", "Al", "Al", "Al", "Al", "Al", "Al", "N", "N", "N", "N", "N", "N", "N", "Al", "Al", "Al", "Al", "Al", "Al", "Al", "N", "N", "N", "N", "N", "N", "N", "Al", "Al", "Al", "Al", "Al", "Al", "Al", "N", "N", "N", "N", "N", "N", "N", "Al", "Al", "Al", "Al", "Al", "Al", "Al", "N", "N", "N", "N", "N", "N", "N", "Al", "Al", "Al", "Al", "Al", "Al", "Al", "N", "N", "N", "N", "N", "N", "N", "Al", "Al", "Al", "Al", "Al", "Al", "Al", "N", "N", "N", "N", "N", "N", "N", "Sc", "Sc", "Sc", "Ni", "Sc", "Sc", "Ni", "Ni", "Ni", "Ni", "Ni", "Ni", "Ni", "Ni", "Ni", "Sc", "Sc", "Sc", "Ni", "Ni", "Ni", "Sc", "Sc", "Sc", "Ni", "Ni", "Ni", "Ni", "Ni", "Ni", "Ni", "Ni", "Ni", "Sc", "Sc", "Sc", "Ni", "Ni", "Ni", "Sc", "Sc", "Sc", "Ni", "Ni", "Ni", "Ni", "Ni", "Ni", "Ni", "Ni", "Ni"], "cartesian_positions_angstrom": [[1.013, 3.565, -14.958], [-3.651, 2.719, -14.953], [-2.055, 7.178, -14.956], [-6.225, 3.594, -14.601], [3.097, 5.385, -14.419], [-1.563, 4.476, -14.323], [-1.119, 1.805, -13.639], [0.536, 6.214, -13.64], [-4.112, 5.446, -13.629], [1.28, 2.237, -12.7], [-4.938, 3.145, -12.703], [-7.246, 2.699, -12.702], [2.05, 4.454, -12.462], [4.424, 4.949, -12.464], [-3.402, 1.373, -12.461], [-0.25, 3.969, -12.351], [-2.67, 3.604, -12.352], [-1.773, 5.883, -12.364], [1.535, 2.719, -10.316], [-4.625, 2.688, -10.316], [-1.569, 8.039, -10.317], [3.105, 5.38, -10.301], [-1.561, 2.704, -10.303], [-0.008, 5.366, -10.3], [-3.087, 5.382, -10.3], [-6.212, 3.586, -9.709], [3.114, 3.574, -9.681], [1.538, 6.276, -9.677], [-1.546, 0.91, -9.681], [-0.013, 3.58, -9.638], [-1.54, 6.27, -9.636], [-3.106, 3.601, -9.64], [-6.212, 3.587, -7.797], [1.548, 6.277, -7.774], [3.107, 3.582, -7.777], [-1.549, 0.9, -7.776], [-0.003, 3.585, -7.752], [-1.55, 6.276, -7.75], [-3.107, 3.59, -7.753], [3.106, 5.379, -7.184], [1.556, 2.685, -7.175], [-4.665, 2.69, -7.174], [0.003, 0.006, -7.174], [-3.107, 5.382, -7.162], [-1.556, 2.688, -7.162], [0.003, 5.379, -7.16], [-4.662, 2.69, -5.278], [-3.107, 5.382, -5.271], [-1.554, 2.688, -5.271], [0.003, 5.379, -5.27], [0.001, 0.003, -5.278], [1.554, 2.687, -5.279], [3.106, 5.379, -5.283], [-6.212, 3.586, -4.674], [3.104, 3.588, -4.676], [-3.108, 3.587, -4.675], [-1.552, 6.278, -4.675], [-1.554, 0.894, -4.675], [0.001, 3.584, -4.675], [1.556, 6.277, -4.676], [-6.212, 3.586, -2.781], [3.106, 3.586, -2.781], [-3.106, 3.586, -2.781], [-1.553, 6.276, -2.781], [-1.553, 0.897, -2.781], [0.0, 3.586, -2.781], [1.553, 6.276, -2.781], [-4.659, 2.69, -2.193], [-3.106, 5.38, -2.193], [-1.553, 2.69, -2.193], [0.0, 5.38, -2.193], [0.0, 0.0, -2.193], [1.553, 2.69, -2.193], [3.106, 5.38, -2.193], [-4.659, 2.69, -0.294], [-3.106, 5.38, -0.294], [-1.553, 2.69, -0.294], [0.0, 5.38, -0.294], [0.0, 0.0, -0.294], [1.553, 2.69, -0.294], [3.106, 5.38, -0.294], [-6.212, 3.586, 0.294], [3.106, 3.586, 0.294], [-3.106, 3.586, 0.294], [-1.553, 6.276, 0.294], [-1.553, 0.897, 0.294], [0.0, 3.586, 0.294], [1.553, 6.276, 0.294], [-6.212, 3.586, 2.193], [3.106, 3.586, 2.193], [-3.106, 3.586, 2.193], [-1.553, 6.276, 2.193], [-1.553, 0.897, 2.193], [0.0, 3.586, 2.193], [1.553, 6.276, 2.193], [-4.659, 2.69, 2.781], [-3.106, 5.38, 2.781], [-1.553, 2.69, 2.781], [0.0, 5.38, 2.781], [0.0, 0.0, 2.781], [1.553, 2.69, 2.781], [3.106, 5.38, 2.781], [-4.66, 2.693, 4.677], [-3.104, 5.381, 4.675], [-1.555, 2.686, 4.677], [0.003, 5.378, 4.679], [0.001, -0.001, 4.674], [1.553, 2.688, 4.672], [3.106, 5.379, 4.68], [-6.216, 3.589, 5.275], [3.105, 3.582, 5.271], [-3.106, 3.59, 5.271], [-1.551, 6.277, 5.27], [-1.548, 0.892, 5.274], [-0.0, 3.578, 5.266], [1.555, 6.281, 5.269], [-0.009, 3.568, 7.159], [1.551, 6.279, 7.166], [-3.107, 3.601, 7.166], [-1.539, 6.272, 7.165], [-1.546, 0.887, 7.172], [3.106, 3.582, 7.165], [-6.216, 3.59, 7.169], [3.107, 5.374, 7.739], [0.008, 5.353, 7.734], [-1.571, 2.68, 7.76], [-4.664, 2.707, 7.755], [-3.096, 5.398, 7.773], [-1.539, 8.061, 7.79], [1.55, 2.689, 7.786], [3.088, 5.39, 9.616], [-1.621, 2.682, 9.656], [-4.643, 2.718, 9.64], [0.035, 5.309, 9.623], [1.529, 2.741, 9.679], [-1.548, 8.001, 9.692], [-3.053, 5.464, 9.672], [1.543, 6.287, 10.204], [-3.136, 3.672, 10.259], [-1.555, 0.851, 10.293], [-0.068, 3.53, 10.313], [3.114, 3.616, 10.336], [-1.439, 6.223, 10.326], [-6.224, 3.614, 10.413], [-0.204, 1.75, 11.916], [0.403, 7.106, 11.969], [-4.667, 4.694, 11.994], [-3.136, 2.693, 12.021], [-1.369, 4.619, 12.218], [3.491, 5.182, 12.388], [-2.739, 6.134, 13.858], [1.164, 4.771, 13.839], [-1.878, 2.065, 13.921], [-0.346, 0.213, 13.922], [-4.187, 1.603, 13.938], [-3.397, 3.85, 14.071], [0.476, 2.585, 14.09], [2.736, 3.092, 14.122], [-0.444, 6.452, 14.125], [-5.784, 3.399, 15.105], [3.554, 5.231, 15.427], [-1.108, 4.272, 15.37], [1.016, 6.065, 15.959], [-3.651, 5.215, 15.989], [-0.627, 1.578, 15.97], [1.491, 3.358, 16.546], [-3.228, 2.538, 16.515], [-1.589, 7.005, 16.536], [-5.496, 2.048, 17.97], [3.822, 3.843, 17.972], [-0.842, 2.942, 17.97], [2.269, 5.628, 17.992], [-2.384, 4.74, 18.001], [0.718, 1.146, 17.953], [-0.06, 5.179, 17.952], [-4.723, 4.291, 17.983], [-1.617, 0.702, 18.004], [1.489, 3.379, 19.497], [-3.163, 2.484, 19.456], [-1.61, 6.966, 19.486], [-5.788, 3.396, 19.974], [3.561, 5.13, 19.997], [-1.048, 4.291, 19.987], [0.978, 6.072, 20.496], [-3.684, 5.175, 20.494], [-0.578, 1.584, 20.5], [1.746, 2.032, 22.027], [-2.905, 1.13, 21.918], [-1.35, 5.617, 22.005], [-4.466, 2.933, 21.909], [4.857, 4.719, 22.012], [0.204, 3.831, 22.042], [-6.786, 2.484, 22.004], [2.532, 4.269, 22.046], [-2.126, 3.382, 21.909]]}}], "run_times": ["structure search with the learned potential PET-MAD, 2 runs (195 to 254 atoms): 978 to 1,479 s each on 16 vCPUs (AMD EPYC).", "r²SCAN relaxation in our DFT code (195 atoms): 488 s on 16 vCPUs (Intel Xeon).", "r²SCAN single point in our DFT code (195 atoms): 1,656 s on 16 vCPUs (AMD EPYC)."]}